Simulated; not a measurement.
{"formula": "Ti2Pd", "space_group": "I4/mmm", "property": "vacancy", "of": {"defect": "Pd vacancy", "charge": 0}, "method": {"name": "r²SCAN supercell, relaxed in a fixed cell", "program": "dft", "known_error": "In 25 pure metals the vacancy's energy was 0.3 eV from the measured one on average and up to 1.1 eV off; no alloy or metallic compound was checked, and of magnetic compounds only two oxides, whose O vacancies were 0.3 and 0.9 eV too high."}, "notes": ["It is in a supercell of 54 atoms that repeats every 9.3 Å.", "In the compound the chemical potential of Pd is at most its element's, and wherever it is lower, the vacancy costs less by as much."], "structure": {"cell": {"a": 3.102, "c": 9.933}, "sites": [["Ti", "4e", 0, 0, 0.3359], ["Pd", "2a", 0, 0, 0]], "relaxed_in": "r²SCAN", "starting_structure": "a measured one from the Crystallography Open Database"}, "values": {"formation_energy_with_its_atom_put_in_its_element_eV": 2.24, "the_same_with_no_atom_moved_eV": 2.5, "element_as": "fcc Pd (space group Fm-3m, ferromagnetic in r²SCAN, unlike the real metal; the moments lower it by about 10 meV per atom)", "change_of_net_moment_muB": 0.0}, "ground_state": {"method": "r²SCAN", "program": "dft", "energy_above_hull_meV_per_atom": 0, "magnetic_order": "none"}, "notes_on_the_results": {"notes": ["Relaxing moves the nearest atoms: 8 Ti by 0.09 Å inwards on average; 4 Pd by 0.05 Å outwards on average.", "A learned potential (PET-OMat) gave DFT its first guess, and found no other low minimum by pushing the atoms around this vacancy."]}, "run_times": {"this_property": ["The learned potential PET-OMat, relaxations of a supercell with a vacancy (53 atoms, 1 defect position): 19 s on 16 vCPUs (Intel Xeon).", "r²SCAN relaxation in a fixed cell, 2 runs (3×3×3 k-mesh): 2.0 min (53 atoms, 4 steps) and 2.2 min (54 atoms, 5 steps) on 16 vCPUs.", "r²SCAN single point, 4 runs (53 atoms): from 29 s (3×3×3 k-mesh) to 2.2 min (3×3×3 k-mesh, spin-polarised) on 16 vCPUs, summing to 5.6 min.", "r²SCAN single point, 2 runs (3 atoms): 2 s (486 k-points) and 6 s (3,456 k-points) on 4 vCPUs (AMD EPYC).", "Together these used 2.7 vCPU-hours.", "Its runs, timed or not, include those on the perfect crystal, but not any shared ones behind its element's energy."]}}